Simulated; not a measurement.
{"formula": "SrSn2Se4", "space_group": "Fdd2", "property": "an insulator's band gap by Slater's half-occupation idea, a semilocal stand-in for GW", "method": {"name": "the DFT-1/2 method, starting from the crystal as relaxed in r²SCAN+rVV10", "program": "VASP 6.6.1; Quantum ESPRESSO 7.5 for the free atoms' tabulated potentials", "run_in": "PBEsol-1/2", "in_general": "Ferreira, Marques and Teles's method (2008) adds to PBEsol the change in an atom's potential on losing half an electron, cut off to give the widest gap. It is self-consistent, without spin–orbit coupling. Against Tran and Blaha's measured gaps (2017), ours average 0.3 eV too wide for 32 semiconductors (at worst 1.0), and too narrow for five wide-gap oxides (0.5), seven wide-gap halides (1.0), and copper(I) oxide and halides (0.9). Quantum ESPRESSO's atomic code gives that change in the potential, and VASP the levels. Our own scripts trim the change, add it to the PAW data, choose the shells and radii, and find the band edges.", "caveats": ["Its base functional and its rule for d shells were kept here partly because the alternatives overshot measured gaps further, and this crystal may have been among those compared."]}, "caution": "Some of these results are doubtful; see the notes after them.", "structure": {"cell": {"a": 21.085, "b": 21.079, "c": 15.098}, "sites": [["Sr", "8a", 0, 0, 0], ["Sr", "8a", 0, 0, 0.4777], ["Sr", "16b", 0.0031, 0.2465, 0.9911], ["Sn", "16b", 0.0575, 0.1259, 0.1938], ["Sn", "16b", 0.0856, 0.3764, 0.2714], ["Sn", "16b", 0.1064, 0.3744, 0.7759], ["Sn", "16b", 0.1126, 0.1247, 0.7525], ["Se", "16b", 0.0376, 0.3744, 0.5915], ["Se", "16b", 0.0249, 0.1221, 0.8676], ["Se", "16b", 0.0147, 0.1274, 0.3503], ["Se", "16b", 0.0299, 0.3763, 0.0771], ["Se", "16b", 0.1099, 0.2228, 0.6539], ["Se", "16b", 0.1101, 0.028, 0.6511], ["Se", "16b", 0.1191, 0.2224, 0.1422], ["Se", "16b", 0.1191, 0.0288, 0.1432]], "relaxed_in": "r²SCAN+rVV10", "starting_structure": "a measured one from the Crystallography Open Database"}, "values": {"band_gap_in_PBEsol-1/2_in_eV": 1.7, "excess_of_the_least_direct_gap_over_the_band_gap_in_PBEsol-1/2_in_eV": 0.02}, "notes_on_the_results": {"notes": ["Band gap in PBEsol-1/2, by VASP, on the structure that r²SCAN+rVV10 gave: 1.70 eV, indirect, from Γ to a point near k = (0, 0, 0.38). At their nearest, the two edges' k-points lie 0.16 Å⁻¹ apart. The least direct gap is 1.72 eV, at a point near k = (0, 0, 0.28). Here k is in the reciprocal axes of the conventional cell.", "In plain PBEsol, the valence top's projection on the atoms' orbitals is 64% Se p and 24% Sn s. Sn 5s held at least a quarter of the top at a later stage, once another shell had been corrected. Half an electron was taken from each of Se 4p and Sn 5s.", "The radii were scanned on a coarser k-mesh, where plain PBEsol gives a gap of 1.24 eV. Each shell was scanned with the other kept shells corrected. With Se 4p's potential cut off at 1.57, 1.84 and 2.15 Å, the gap is 1.68, 1.70 and 1.57 eV, against 1.26 without it, so 1.74 Å was taken, at the peak of a curve through those. With Sn 5s's potential cut off at 0.59, 0.69 and 0.81 Å, the gap is 1.70, 1.70 and 1.70 eV, against 1.70 without it, so 0.69 Å was taken.", "With the correction, the projection is 54% Se p and 37% Sn s at the valence top, and 45% Sn s and 40% Se p at the conduction bottom. Both edges have much Se p in them. The correction lowers all of a shell's orbitals alike, so the method is unreliable for such a gap. The tin and lead chalcogenides that we tested have such a top too, and their gaps came out too wide by about 0.6 eV or more, partly for want of spin–orbit coupling.", "Band gap in r²SCAN+rVV10 itself, by our DFT code in the ground state: 1.50 eV, indirect, from a point near k = (0.28, 0, 0.32) to a point near k = (0, 0, 0.39)."], "on_the_method": {"caveats": ["With the correction, the projection is 54% Se p and 37% Sn s at the valence top, and 45% Sn s and 40% Se p at the conduction bottom. Both edges have much Se p in them. The correction lowers all of a shell's orbitals alike, so the method is unreliable for such a gap. The tin and lead chalcogenides that we tested have such a top too, and their gaps came out too wide by about 0.6 eV or more, partly for want of spin–orbit coupling."]}}, "run_times": {"this_calculation": ["VASP, PBEsol-1/2 ground state and band-edge search, with the coarser runs that choose the correction (56 atoms, 2×2×2 k-mesh): 3.5 h on 60 vCPUs (Intel Xeon)."]}}